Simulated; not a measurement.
{"formula": "Mo10Si5P", "space_group": "I422", "property": "relaxed structure and formation energy", "method": {"name": "r²SCAN", "program": "dft", "known_error": "On alloys and other crystals with few anions or none in our tests, it missed measured formation enthalpies by 0.05 eV per atom and volumes by 1.5% on average. Its competing phases and elements may have used any of our builds. Put on one zero, their energies agreed within 0.13 meV per atom in nine of ten, but about one magnetic run in fifty ended in another state."}, "notes": ["A learned potential took the relaxation's first steps, and DFT finished it. No distortion of lower symmetry was looked for, except any that an order of spins or orbitals brings, so the crystal may be unstable against one.", "The hull is built from a list of measured and predicted phases of these elements, in the same method. Most of those were relaxed by a learned potential and then loosely by DFT, which in a few left the potential's cell as it was.", "In our tests the cohesive energies of 22 transition metals missed by 0.4 eV per atom on average, and a compound carries its elements' errors in proportion.", "The states at the Fermi level are averaged over about 0.1 eV.", "A label such as Mo1 counts that element's sites, in the structure's order.", "The formation energy is relative to bcc Mo, diamond Si and black P (measured enthalpies usually start from red P or else from white P, which lies higher).", "Our list of phases has no other structure of this formula, so none was compared.", "The relaxed crystal is itself among the listed phases, one from the Materials Project."], "values": {"formation_energy_eV_per_atom": -0.385, "energy_above_hull_meV_per_atom": 44, "cohesive_energy_eV_per_atom": 5.57, "band_gap_eV": 0.0, "states_at_fermi_level_per_eV_per_atom": 0.64, "unenhanced_sommerfeld_coefficient_mJ_per_K2_per_mol_of_atoms": 1.51, "density_g_per_cm3": 8.31, "volume_Å3_per_atom": 14.12, "magnetic_order": "none", "dimensions_of_bonding": 3, "is_polar": false, "nearest_neighbours_Å": {"Mo–Mo": 2.44, "Si–P": 2.44, "Mo–Si": 2.52}, "neighbours": {"Mo1": "10 Mo (2 at 2.44, 4 at 3.02 and 4 at 3.03 Å) and 4 Si at 2.58 Å", "Mo2": "5 Si at 2.52 to 2.81 Å, 1 P at 2.56 Å and 9 Mo at 2.74 to 3.20 Å", "Si1": "2 P at 2.44 Å and 8 Mo at 2.58 Å", "Si2": "10 Mo at 2.52 to 2.81 Å", "P": "2 Si at 2.44 Å and 8 Mo at 2.56 Å"}, "shortest_distances_of_other_pairs_Å": {"Si–Si": 3.33}, "lowest_mixture_of_other_formulas": [{"formula": "Mo5Si3", "space_group": "I4/mcm", "share_of_atoms": 0.75, "formation_energy_eV_per_atom": -0.399, "structure_is_from": "the Materials Project"}, {"formula": "MoP", "space_group": "P-6m2", "share_of_atoms": 0.125, "formation_energy_eV_per_atom": -0.709, "structure_is_from": "the Materials Project"}, {"formula": "Mo3Si", "space_group": "Pm-3n", "share_of_atoms": 0.125, "formation_energy_eV_per_atom": -0.329, "structure_is_from": "the Materials Project"}], "energy_above_that_mixture_meV_per_atom": 44}, "structure": {"cell": {"a": 9.617, "c": 4.886}, "sites": [["Mo", "4c", 0, 0.5, 0], ["Mo", "16k", 0.0764, 0.2223, 0.2524], ["Si", "2a", 0, 0, 0], ["Si", "8j", 0.1671, 0.6671, 0.25], ["P", "2b", 0, 0, 0.5]], "relaxed_in": "r²SCAN", "before_relaxation": {"source": "a calculated one from the Materials Project", "space_group": "I422", "cell": {"a": 9.661, "c": 4.929}, "sites": [["Mo", "4c", 0, 0.5, 0], ["Mo", "16k", 0.0758, 0.2234, 0.2517], ["Si", "2a", 0, 0, 0], ["Si", "8j", 0.1676, 0.6676, 0.25], ["P", "2b", 0, 0, 0.5]]}}, "notes_on_the_results": {"notes": ["No lower state came from starting with parallel or opposed spins."]}, "run_times": {"relaxation_and_ground_state": ["The learned potential PET-MAD, first guess at the structure, which DFT may not use (16 atoms): 20 s on 4 vCPUs (Intel Xeon).", "r²SCAN single point, 11 runs: from 10 s (16 atoms, 160 k-points, light settings) to 92 s (32 atoms, 80 k-points, spin-polarised, light settings) on 4 vCPUs, summing to 6.8 min.", "r²SCAN relaxation (16 atoms, 160 k-points, 5 steps): 15 s on 16 vCPUs (AMD EPYC).", "r²SCAN single point with band energies (16 atoms, 192 k-points, bands at 129 k-points): 47 s on 4 vCPUs (AMD EPYC 9R45).", "Together these used 36 vCPU-minutes."]}}